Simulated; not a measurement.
{"formula": "Sr2(CN2)F2", "space_group": "P-3m1", "property": "relaxed structure and formation energy", "method": {"name": "r²SCAN", "program": "dft", "known_error": "On compounds other than oxides and halides in our tests, it missed measured formation enthalpies by 0.06 eV per atom and volumes by 1.6% on average. Its competing phases and elements may have used any of our builds. Put on one zero, their energies agreed within 0.13 meV per atom in nine of ten, but about one magnetic run in fifty ended in another state."}, "notes": ["A learned potential took the relaxation's first steps, and DFT finished it. No distortion of lower symmetry was looked for, except any that an order of spins or orbitals brings, so the crystal may be unstable against one.", "The hull is built from a list of measured and predicted phases of these elements, in the same method. Most of those were relaxed by a learned potential and then loosely by DFT, which in a few left the potential's cell as it was.", "Our list of phases has no other structure of this formula, so none was compared.", "The gap in r²SCAN is typically 20 to 30% too narrow, by our tests."], "values": {"formation_energy_eV_per_atom": -2.372, "energy_above_hull_meV_per_atom": 7, "cohesive_energy_eV_per_atom": 5.59, "band_gap_eV": 4.12, "gap_is_direct": true, "least_direct_gap_eV": 4.12, "density_g_per_cm3": 3.57, "volume_Å3_per_atom": 16.81, "magnetic_order": "none", "dimensions_of_bonding": 3, "is_polar": false, "nearest_neighbours_Å": {"C–N": 1.23, "Sr–F": 2.5}, "neighbours": {"Sr": "4 F (3 at 2.50 and 1 at 2.51 Å) and 3 N at 2.64 Å", "C": "2 N at 1.23 Å (180° apart)", "N": "1 C at 1.23 Å and 3 Sr at 2.64 Å", "F": "4 Sr (3 at 2.50 and 1 at 2.51 Å)"}, "lowest_mixture_of_other_formulas": [{"formula": "SrCN2", "space_group": "Pnma", "share_of_atoms": 0.571, "formation_energy_eV_per_atom": -0.982, "structure_is_from": "the Materials Project"}, {"formula": "SrF2", "space_group": "Fm-3m", "share_of_atoms": 0.429, "formation_energy_eV_per_atom": -4.24, "structure_is_from": "the Materials Project"}], "energy_above_that_mixture_meV_per_atom": 7}, "structure": {"cell": {"a": 4.032, "c": 8.355}, "sites": [["Sr", "2d", "1/3", "2/3", 0.2963], ["C", "1a", 0, 0, 0], ["N", "2c", 0, 0, 0.1472], ["F", "2d", "1/3", "2/3", 0.5962]], "relaxed_in": "r²SCAN", "before_relaxation": {"source": "a calculated one, made by putting other elements into a structure from the Materials Project or the Crystallography Open Database and relaxing it with the learned potential PET-OMat", "space_group": "P-3m1", "cell": {"a": 4.085, "c": 8.401}, "sites": [["Sr", "2d", "1/3", "2/3", 0.2956], ["C", "1a", 0, 0, 0], ["N", "2c", 0, 0, 0.1476], ["F", "2d", "1/3", "2/3", 0.5972]]}}, "notes_on_the_results": {"notes": ["Through its 3 N and 4 F, Sr shares edges with 9 Sr. That count leaves out C.", "The formation energy is relative to fcc Sr (ferromagnetic in r²SCAN, unlike the real metal; the moments lower that metal by about 8 meV per Sr atom), graphite, N₂ molecules and F₂ molecules.", "The relaxed crystal is itself among the listed phases, one from Alexandria.", "No moments survive from a start with parallel spins.", "The band gap is direct, at Γ."]}, "run_times": {"relaxation_and_ground_state": ["r²SCAN single point, 2 runs (7 atoms): 7 s (405 k-points) and 9 s (108 k-points, spin-polarised) on 4 vCPUs (AMD EPYC).", "r²SCAN relaxation (7 atoms, 108 k-points, 5 steps): 7 s on 4 vCPUs (AMD EPYC).", "r²SCAN single point with band energies, 2 runs (7 atoms, 108 k-points): 5 s (bands at 4 k-points) and 8 s (bands at 81 k-points) on 4 vCPUs (AMD EPYC).", "Together these used 2.4 vCPU-minutes."]}}